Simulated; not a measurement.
{"formula": "LiEu4B3N6", "space_group": "Im-3m", "property": "vacancy", "of": {"defect": "Eu vacancy", "charge": 0}, "method": {"name": "r²SCAN supercell, relaxed in a fixed cell", "program": "dft", "known_error": "In 25 pure metals the vacancy's energy was 0.3 eV from the measured one on average and up to 1.1 eV off; no alloy or metallic compound was checked, and of magnetic compounds only two oxides, whose O vacancies were 0.3 and 0.9 eV too high."}, "notes": ["It is in a ferromagnetic supercell of 56 atoms that repeats every 10.4 Å.", "Without a U, a semilocal functional misjudges the 4f shell of Eu. So a vacancy that changes the number of 4f electrons may be 1 eV or more off, and in an oxide one that adds to them is probably too cheap.", "In the compound the chemical potential of Eu is at most its element's, and wherever it is lower, the vacancy costs less by as much.", "The remaining notes are on the crystal's structure and ground state.", "r²SCAN can make the volume of a compound of divalent Eu 5% too small.", "r²SCAN can choose the wrong magnetic order in a metal."], "caution": "The crystal's structure or ground state is in some doubt; see the notes after the results.", "values": {"formation_energy_with_its_atom_put_in_its_element_eV": 1.74, "the_same_with_no_atom_moved_eV": 3.07, "element_as": "distorted bcc Eu (space group Cmme, antiferromagnetic in r²SCAN)", "change_of_net_moment_muB": -9.0}, "structure": {"cell": {"a": 7.323}, "sites": [["Li", "2a", 0, 0, 0], ["Eu", "8c", 0.25, 0.25, 0.25], ["B", "6b", 0, 0.5, 0.5], ["N", "12e", 0.3163, 0, 0]], "relaxed_in": "r²SCAN", "starting_structure": "a measured one from the Crystallography Open Database"}, "ground_state": {"method": "r²SCAN", "program": "dft", "energy_above_hull_meV_per_atom": 0, "magnetic_order": "ferromagnetic"}, "notes_on_the_results": {"notes": ["Relaxing moves the nearest atoms: 6 N by 0.14 Å outwards.", "A learned potential (PET-OMat) gave DFT its first guess, and found no other low minimum by pushing the atoms around this vacancy. From the undistorted crystal, DFT reached the same energy.", "The remaining notes are on the crystal's structure and ground state.", "r²SCAN puts europium's filled 4f states too high, which often closes a gap, and then makes its magnetic order unreliable. In that functional the crystal's electrons nearly fill whole bands, so the real one may well be a semiconductor."]}, "run_times": {"this_property": ["The learned potential PET-OMat, relaxations of a supercell with a vacancy (55 atoms, 1 defect position): 67 s on 16 vCPUs (AMD EPYC).", "r²SCAN relaxation in a fixed cell, 3 runs (3×3×3 k-mesh, spin-polarised): from 51 s (56 atoms, 5 steps) to 64 s (55 atoms, 9 steps) on 16 vCPUs (AMD EPYC), summing to 2.9 min.", "r²SCAN single point, 3 runs (spin-polarised): from 10 s (14 atoms, 864 k-points) to 1.8 min (55 atoms, 6×6×6 k-mesh) on 16 vCPUs (AMD EPYC), summing to 2.5 min.", "r²SCAN single point (14 atoms, 108 k-points, spin-polarised): 13 s on 4 vCPUs (AMD EPYC).", "Together these used 1.7 vCPU-hours.", "Its runs, timed or not, include those on the perfect crystal, but not any shared ones behind its element's energy."]}}